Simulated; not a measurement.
{"formula": "Ga4As3P", "space_group": "P-43m", "property": "point defect", "of": {"defect": "interstitial H"}, "method": {"name": "HSE06 supercell at one k-point, with the atoms held where r²SCAN left them after a search in PBEsol, and corrected for its size", "program": "VASP 6.6.1, with our DFT code for the band gap and the permittivities, and pydefect 0.10.1 for the correction", "known_error": "Hydrogen's levels were 0.09 eV from measured ones on average in eight semiconductors."}, "notes": ["Charges from +1 to −1 were calculated, in a supercell of 48 atoms whose images lie 9.7 Å apart. There, at one mean-value k-point, away from Γ, VASP relaxed twelve defect structures with PBEsol, and then, with r²SCAN, the best at each charge that the defect held. A relaxation stops, often at its first step in the second functional, once it is predicted to gain under 4 meV more in the first or 8 meV in the second, and that gain is counted. One that runs out of steps may have up to 50 meV left. The size correction (after Kumagai and Oba) uses a static permittivity of 12.9.", "Only its likeliest places were calculated, so a lower one may have been missed. Only the nearest neighbours are listed, so longer bonds may be left out.", "The remaining notes are on the crystal's structure and ground state.", "The gap in r²SCAN is typically 20 to 30% too narrow, by our tests."], "structure": {"cell": {"a": 5.611}, "sites": [["Ga", "4e", 0.2457, 0.2457, 0.2457], ["As", "3c", 0, 0.5, 0.5], ["P", "1a", 0, 0, 0]], "relaxed_in": "r²SCAN", "starting_structure": "an ordered model of a disordered alloy, made by putting other elements into a structure from the Materials Project or the Crystallography Open Database and relaxing it with the learned potential PET-OMat"}, "values": {"host_band_gap_eV": 1.67, "stable_charges": [1, -1], "transition_levels": [{"charges": "+1/-1", "above_valence_band_eV": 1.13, "below_conduction_band_eV": 0.54}]}, "ground_state": {"method": "r²SCAN", "program": "our DFT code", "energy_above_hull_meV_per_atom": 5, "magnetic_order": "none"}, "notes_on_the_results": {"notes": ["VASP then ran HSE06 on four of the defect's structures and on the perfect cell, with the atoms held. Those are the states that were stable in r²SCAN or might become so, and the hybrid hasn't tested any other charge. The valence-band top is the perfect cell's highest level, moved by r²SCAN's step from its k-point to the true top, and the gap of 1.7 eV is HSE06's by our DFT code.", "As the Fermi level rises through the gap, the defect's charge goes from +1 to −1. (+1/−1) lies 1.13 eV above the valence-band top and 0.54 eV below the conduction-band bottom. It takes more than one electron at once (negative U), and there the charge 0 lies 0.37 eV higher.", "Counting from the valence-band top, the study from r²SCAN's energies, in the same gap, has (+1/−1) at 1.03 eV.", "At a charge of +1, it has 1 P at 1.40 Å. At a charge of −1, it has 1 Ga at 1.73 Å."]}, "run_times": {"this_property": ["Our DFT code, r²SCAN single point (8 atoms, 54 k-points): 6 s on 4 vCPUs (AMD EPYC).", "Our DFT code, HSE06 single point with band energies (8 atoms, 5×5×5 k-mesh, bands at 2 k-points): 35 s on 16 vCPUs (AMD EPYC).", "Our DFT code, r²SCAN single point with band energies (8 atoms, 5×5×5 k-mesh, bands at 4 k-points): 7 s on 4 vCPUs (AMD EPYC).", "Our DFT code, r²SCAN DFPT Γ-point phonons, permittivity and Born charges with their ground state (8 atoms, 128 k-points, 432-point k-mesh for the density and further k-points of its own for the field's response): 66 s on 16 vCPUs (AMD EPYC).", "pydefect, finite-size charge corrections, 17 runs: 2 to 3 s each on 4 vCPUs, summing to 39 s.", "Its runs, timed or not, include those on the perfect crystal, and the semilocal search for the defect's structures."]}}